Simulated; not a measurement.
{"formula": "MoMnGaC", "space_group": "P-6m2", "property": "electric field gradients and quadrupole couplings", "method": {"name": "r²SCAN", "program": "dft", "known_error": "In our tests on 74 crystals, none a known magnet or with a U, 83 quadrupole couplings lay typically 10% from the measured ones, but small ones can be far off, and in four salts with nearly degenerate d orbitals Fe's Mössbauer splittings were mostly 1.6 to 3 times too large."}, "notes": ["The gradients are for atoms at rest. Vzz is the tensor's principal value of largest size. A coupling is the size of eQVzz/h, for the isotope's tabulated quadrupole moment Q (Stone, IAEA, INDC(NDS)-0833, 2021). A site's number counts its element's sites in the structure's order.", "The gradients are those of the magnetic state, whose order, uneven filling of the orbitals or slight distortion can give a site a gradient or an asymmetry that the structure's symmetry forbids. Where it makes a site's atoms differ, the largest is given. An NQR line leaves out the hyperfine field of that order, which would split it.", "The remaining notes are on the crystal's structure and ground state.", "r²SCAN can give a metal moments that are too large, or that the real one lacks, and can choose the wrong order."], "caution": "Some of these results are doubtful; see the notes after them.", "values": {"sites": {"Mo": {"Vzz_1e21_V_per_m2": 2.61, "asymmetry": 0.0, "isotope": "95Mo", "quadrupole_coupling_size_MHz": 1.39, "highest_NQR_line_MHz": 0.416}, "Mn": {"Vzz_1e21_V_per_m2": -1.53, "asymmetry": 0.0, "isotope": "55Mn", "quadrupole_coupling_size_MHz": 12.2, "highest_NQR_line_MHz": 3.65}, "Ga1": {"Vzz_1e21_V_per_m2": -9.01, "asymmetry": 0.0, "Vzz_axis": "along c", "isotope": "69Ga", "quadrupole_coupling_size_MHz": 37.2, "highest_NQR_line_MHz": 18.6}, "Ga2": {"Vzz_1e21_V_per_m2": -12.9, "asymmetry": 0.0, "Vzz_axis": "along c", "isotope": "69Ga", "quadrupole_coupling_size_MHz": 53.5, "highest_NQR_line_MHz": 26.8}, "C": {"Vzz_1e21_V_per_m2": 0.42, "asymmetry": 0.0}}}, "structure": {"cell": {"a": 2.981, "c": 12.835}, "sites": [["Mo", "2g", 0, 0, 0.3323], ["Mn", "2h", "1/3", "2/3", 0.1577], ["Ga", "1a", 0, 0, 0], ["Ga", "1d", "1/3", "2/3", 0.5], ["C", "2i", "2/3", "1/3", 0.2366]], "relaxed_in": "r²SCAN", "starting_structure": "a calculated one from the Open Quantum Materials Database"}, "ground_state": {"method": "r²SCAN", "program": "dft", "energy_above_hull_meV_per_atom": 65, "magnetic_order": "antiferromagnetic"}, "notes_on_the_results": {"notes": ["By Löwdin's projections, Ga1's p orbital along the axis of Vzz holds 0.98 electrons, and the two across it 0.71 each on average; Ga2's p orbital along the axis of Vzz holds 0.95 electrons, and the two across it 0.63 each on average. These counts move charge from anions to cations, so they compare only between sites with like neighbours, and to about 0.03 electron. In our tests such counts followed large changes of a gradient, but not always those of about 10%.", "At Mo, Mn and C, a coarser mesh of k-points may change the gradient by up to a quarter, or by 0.04 × 10²¹ V/m² where it is small."]}, "run_times": {"this_property": ["r²SCAN single point with electric field gradients, 2 runs (8 atoms, spin-polarised): 49 s (2,205 k-points) and 94 s (5,103 k-points) on 16 vCPUs (AMD EPYC).", "r²SCAN single point (8 atoms, 1,156 k-points, spin-polarised): 33 s on 16 vCPUs (AMD EPYC).", "Together these used 47 vCPU-minutes."]}}